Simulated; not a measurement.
{"formula": "Y6Ge2As3Te", "space_group": "C2/m", "property": "relaxed structure and formation energy", "method": {"name": "r²SCAN+rVV10", "program": "dft"}, "notes": ["A learned potential took the relaxation's first steps, and DFT finished it. No distortion of lower symmetry was looked for, except any that an order of spins or orbitals brings, so the crystal may be unstable against one.", "The values with spin–orbit coupling rest on a further run, with no atom moved. All the others leave it out.", "The hull is built from a list of measured and predicted phases of these elements, in the same method. Most of those were relaxed by a learned potential and then loosely by DFT, which in a few left the potential's cell as it was.", "In our tests the cohesive energies of 22 transition metals missed by 0.4 eV per atom on average, and a compound carries its elements' errors in proportion.", "The states at the Fermi level are averaged over about 0.1 eV.", "A label such as Y1 counts that element's sites, in the structure's order.", "Our list of phases has no other structure of this formula, so none was compared."], "structure": {"cell": {"a": 18.191, "b": 4.094, "c": 8.441, "beta": 103.71}, "sites": [["Y", "4i", 0.1674, 0, 0.0871], ["Y", "4i", 0.1733, 0, 0.5865], ["Y", "4i", 0.4982, 0, 0.2311], ["Ge", "4i", 0.3333, 0, 0.1665], ["As", "2a", 0, 0, 0], ["As", "4i", 0.3367, 0, 0.6657], ["Te", "2c", 0, 0, 0.5]], "relaxed_in": "r²SCAN+rVV10", "before_relaxation": {"source": "a calculated one from the Alexandria database", "space_group": "C2/m", "cell": {"a": 18.287, "b": 4.115, "c": 8.479, "beta": 103.76}, "sites": [["Y", "4i", 0.167, 0, 0.087], ["Y", "4i", 0.1731, 0, 0.5855], ["Y", "4i", 0.4984, 0, 0.2315], ["Ge", "4i", 0.3333, 0, 0.1666], ["As", "2a", 0, 0, 0], ["As", "4i", 0.3366, 0, 0.6662], ["Te", "2c", 0, 0, 0.5]]}}, "values": {"formation_energy_eV_per_atom": -1.498, "energy_above_hull_meV_per_atom": 62, "cohesive_energy_eV_per_atom": 5.32, "band_gap_eV": 0.0, "states_at_fermi_level_per_eV_per_atom": 0.3, "unenhanced_sommerfeld_coefficient_mJ_per_K2_per_mol_of_atoms": 0.71, "density_g_per_cm3": 5.61, "volume_Å3_per_atom": 25.45, "magnetic_order": "none", "formation_energy_with_spin_orbit_eV_per_atom": -1.498, "band_gap_with_spin_orbit_eV": 0.0, "states_at_fermi_level_with_spin_orbit_per_eV_per_atom": 0.3, "dimensions_of_bonding": 3, "is_polar": false, "nearest_neighbours_Å": {"Y–As": 2.83, "Y–Ge": 2.92, "Y–Te": 3.05}, "neighbours": {"Y1": "3 Ge (1 at 2.93 and 2 at 2.96 Å) and 3 As (2 at 2.94 and 1 at 2.96 Å)", "Y2": "3 As (1 at 2.89 and 2 at 2.93 Å), 2 Ge at 2.95 Å and 1 Te at 3.06 Å [YAs₃Te, with angles of 87, 89, 93 and 180°]", "Y3": "3 As (2 at 2.83 and 1 at 2.92 Å), 1 Ge at 2.92 Å and 2 Te at 3.05 Å", "Ge": "6 Y at 2.92 to 2.96 Å [octahedron, angles 87 to 95°]", "As1": "6 Y (4 at 2.83 and 2 at 2.96 Å) [AsY₆ octahedron]", "As2": "6 Y at 2.89 to 2.94 Å [AsY₆ octahedron, angles 87 to 96°]", "Te": "6 Y (4 at 3.05 and 2 at 3.06 Å) [TeY₆ octahedron, angles 84 to 96°]"}, "shortest_distances_of_other_pairs_Å": {"Y–Y": 3.92}, "lowest_mixture_of_other_formulas": [{"formula": "YAs", "space_group": "Fm-3m", "share_of_atoms": 0.5, "formation_energy_eV_per_atom": -1.831, "structure_is_from": "the Materials Project"}, {"formula": "Y2GeTe", "space_group": "R-3m", "share_of_atoms": 0.333, "formation_energy_eV_per_atom": -1.43, "structure_is_from": "Alexandria"}, {"formula": "YGe", "space_group": "Cmcm", "share_of_atoms": 0.167, "formation_energy_eV_per_atom": -1.006, "structure_is_from": "the Materials Project"}], "energy_above_that_mixture_meV_per_atom": 62}, "notes_on_the_results": {"notes": ["Through its 3 As, Y1 shares edges with 3 Y, and corners with 9 Y (Y–As–Y 88 to 180°). Through its 3 As and 1 Te, Y2 shares edges with 5 Y, and corners with 10 Y (Y–As/Te–Y 88 to 180°). Through its 3 As and 2 Te, Y3 shares edges with 8 Y, and corners with 9 Y (Y–As/Te–Y 90 to 180°). That count leaves out Ge.", "The formation energy is relative to hcp Y (ferromagnetic in r²SCAN+rVV10, unlike the real metal; the moments lower that metal by about 40 meV per Y atom), diamond Ge, grey As and trigonal Te.", "No lower state came from starting with parallel or opposed spins."], "on_the_method": {"known_error": "On compounds with a large volume per atom in our tests, it missed measured formation enthalpies by 0.06 eV per atom and volumes by 1.7% on average. Its competing phases and elements may have used any of our builds. Put on one zero, their energies agreed within 0.13 meV per atom in nine of ten, but about one magnetic run in fifty ended in another state."}}, "run_times": {"relaxation_and_ground_state": ["The learned potential PET-MAD, first guess at the structure, which DFT may not use (12 atoms): 17 s on 4 vCPUs (AMD EPYC).", "r²SCAN+rVV10 single point (12 atoms, 36 k-points, spin-polarised): 24 s on 4 vCPUs (Intel Xeon).", "r²SCAN+rVV10 single point, 12 runs: from 4 s (12 atoms, 120 k-points, light settings) to 31 s (24 atoms, 60 k-points, spin-polarised, light settings) on 16 vCPUs, summing to 3.1 min.", "r²SCAN+rVV10 relaxation, 2 runs (12 atoms): 12 s (135 k-points, 5 steps) and 16 s (288 k-points, 4 steps) on 16 vCPUs (AMD EPYC).", "r²SCAN+rVV10 single point with band energies (12 atoms, 160 k-points, bands at 225 k-points): 15 s on 16 vCPUs (AMD EPYC).", "r²SCAN+rVV10 single point with density of states (12 atoms, 80 k-points, 640-point k-mesh for the density of states): 17 s on 16 vCPUs (AMD EPYC).", "r²SCAN+rVV10+SOC single point with density of states (12 atoms, 80 k-points, 640-point k-mesh for the density of states): 39 s on 16 vCPUs (AMD EPYC).", "Together these used 78 vCPU-minutes."]}}